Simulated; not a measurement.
{"formula": "Cu4Au", "space_group": "Immm", "property": "orbital make-up of the electronic states", "method": {"name": "r²SCAN, with Löwdin's projections of the states", "program": "our DFT code", "known_error": "In our tests on 61 crystals, our DFT code and VASP agreed within 0.05 eV on a centre and 1 point on a share nine times in ten, but another choice of orbitals often changes a share by 10 to 60% of itself, and typically moves a centre by 0.1 eV, or by 0.3 for an early metal's d and 0.7 for a metal's p."}, "notes": ["Our DFT code projects the states on free atoms' orbitals, made orthogonal by Löwdin's method, and our own script averages over energy, so counts and shares are approximate.", "A shell's centre is the mean energy of the middle 80% of its filled states, over all its element's atoms, and its marks are the means around their 10% and 90% points. Its count includes its share of the bonds, so a formally empty shell has one too.", "Energies are from the Fermi level, and states are counted down to −12 eV. A shell may have gaps between its marks, so its centre is a mean and needn't be a level. Weight in a distant band can pull a mark far out, and the centre too.", "Densities of states are of both spins, and are converged to about 5%, except beside narrow peaks and in dips. Those at the Fermi level are averaged over about 0.1 eV, so beside a steep edge they take in its tail.", "These states are calculated without spin–orbit coupling, which would split Au 5d.", "The remaining notes are on the crystal's structure and ground state.", "Another structure of this formula, one from Alexandria in space group I4/m, lies 15 meV per atom below the crystal."], "caution": "Some of these results are doubtful; see the notes after them.", "structure": {"cell": {"a": 2.684, "b": 3.514, "c": 13.515}, "sites": [["Cu", "4i", 0, 0, 0.2032], ["Cu", "4i", 0, 0, 0.3879], ["Au", "2a", 0, 0, 0]], "relaxed_in": "r²SCAN", "starting_structure": "a calculated one from the Alexandria database"}, "values": {"filled_shells": {"Cu 3d": {"electrons_per_atom": 9.8, "centre_eV": -2.84, "lower_mark_eV": -4.5, "upper_mark_eV": -1.7}, "Au 5d": {"electrons_per_atom": 9.7, "centre_eV": -5.09, "lower_mark_eV": -6.7, "upper_mark_eV": -2.4}}, "states_at_the_fermi_level_per_eV_per_atom": 0.28, "mean_states_per_eV_per_atom_in_ranges_from_the_fermi_level": {"−1.5 to 0 eV": 0.33, "−0.3 to 0 eV": 0.27, "0 to 0.3 eV": 0.28, "0 to 1.5 eV": 0.26}, "shares_at_the_fermi_level_percent": {"Cu 3d": 28, "Au 5d": 6, "the rest": 67}, "states_at_the_fermi_level_per_eV_per_atom_of_its_element": {"Cu 3d": 0.097, "Au 5d": 0.082}}, "ground_state": {"method": "r²SCAN", "program": "our DFT code", "energy_above_hull_meV_per_atom": 26, "magnetic_order": "none"}, "notes_on_the_results": {"notes": ["Within 1.5 eV of the Fermi level the density of states, per eV and atom and averaged over about 0.1 eV, is highest (0.79) at the lower end of that range. Within 1.5 eV of the Fermi level it is lowest (0.24) at the upper end of that range.", "The rest of the states lies in shells that aren't named, such as most elements' outer s, or in no orbital, as between the atoms. At the Fermi level it is so large that the named shells are a poor description. Most metals' empty p shells aren't projected on, so their neighbours' counts and shares take in part of that weight."]}, "run_times": {"this_property": ["Our DFT code, r²SCAN single point with density of states (5 atoms, 13×13×13 k-mesh, 25×25×25 k-mesh for the density of states): 29 s on 16 vCPUs (AMD EPYC)."]}}